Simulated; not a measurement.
{"material": "amorphous Hf₅₃Ba₃₅Zr₁₂ oxide", "nominal_atomic_percent": {"Ba": 13.21, "Hf": 20.0, "O": 62.26, "Zr": 4.53}, "how_its_cells_were_made": "The learned potential PET-MAD-S 1.6 cooled 6 melts of about 100 atoms (starting temperature 4200 to 4500 K) at 92 to 99 K/ps, with its pressure corrected to DFT's, to 45% of their starting temperature, and then to 300 K in a few ps. VASP, in r²SCAN+rVV10 without spin, then relaxed each glass's atoms and volume at 0 K. Springs kept the hot anions from pairing. So fast a quench leaves more disorder than a real glass has, and the composition may really crystallise or unmix.", "cells": 6, "density": {"method": "The volume that VASP's r²SCAN+rVV10 gave after the learned potential's quench.", "known_error": "It was 4% from the measured density (root mean square) in 45 oxide glasses and dense films.", "g_per_cm3": 7.14}, "thermal_conductivity": {"method": "Calculated by the harmonic theory of Allen and Feldman, in r²SCAN+rVV10 without spin, by our plane-wave PAW DFT code. That relaxed each cell's atoms again at its volume, to 0.003 eV/Å, and found its force constants by perturbation theory, at 500 eV and Γ. They were interpolated to 4×4×4 wavevectors, with the long-ranged forces of the Born charges. A mode's diffusivity sums its couplings to the others by the heat flux, and we gave that sum's delta function a Gaussian's standard deviation of 0.91 to 0.96 meV, which is four spacings of the lower half of the modes. The modes have Bose–Einstein statistics, and the structure is frozen at every temperature. Anharmonicity, the long free paths of sound waves, any electrons' heat and a film's interfaces are left out.", "known_error": "It usually reads low, and it failed its check on films. For about 55 bulk oxide glasses at room temperature, it gave a median 0.8 of the measured value, and 0.65 to 1.1 for eight in ten. About a quarter of those were measured as diffusivities, which we multiplied by our own heat capacities. For 19 oxide and nitride films the median was 0.8 too, but that range was 0.5 to 1.6, and it predicted the changes between one laboratory's films no better than assuming none. In–Zn and In–Ga–Zn oxides read 0.45 to 0.75, and no oxide of Hf or Zr could be checked. Other temperatures are nearly unchecked, and the cold values can be much lower still, as Si₃N₄'s was at 100 K.", "numerical_tests": "In tests on three to fourteen oxide cells each, other k-points, a higher cutoff or HSE06 moved the value at 300 K by under 2%. Twice the atoms moved Al₂O₃'s by 2%, and SiO₂'s by −1 ± 8%. VASP's force constants, with our own sum, agreed within 3% in two cells.", "cautions": ["Some of these results are doubtful; see the notes after them."], "at_300_k_w_per_m_k": 0.59, "its_standard_error_over_the_cells": 0.01, "by_cell_at_300_k_w_per_m_k": {"1": 0.549, "2": 0.614, "3": 0.629, "4": 0.582, "5": 0.564, "6": 0.602}, "thermal_diffusivity_at_300_k_mm2_per_s": 0.282, "by_temperature_w_per_m_k": {"100 K": 0.33, "150 K": 0.429, "200 K": 0.502, "250 K": 0.554, "300 K": 0.59, "400 K": 0.635, "500 K": 0.659, "600 K": 0.674}, "notes_on_the_results": {"cautions": ["In cell 3, some interpolated modes away from Γ are imaginary, and are left out."]}}, "minimum_thermal_conductivity": {"method": "Cahill and Pohl's formula, for comparison, with the speeds of sound from Voigt's averages of VASP's r²SCAN+rVV10 elastic constants. For those a learned potential proposed how the ions follow a strain.", "known_error": "For about 75 oxides and nitrides, the value at 300 K was a median 1.0 times the measured one, and 0.7 to 1.6 for eight in ten. Such cells' Young's moduli average about a fifth under the measured ones, so the speeds are probably a tenth low.", "longitudinal_and_transverse_speeds_km_per_s": [3.94, 2.04], "at_300_k_w_per_m_k": 0.67, "at_high_temperature_w_per_m_k": 0.71}, "thermodynamics": {"method": "Our harmonic sums over the same r²SCAN+rVV10 modes of our DFT code, at constant volume.", "known_error": "They weren't checked against measurements. They leave out anharmonicity, expansion, the glass transition and the configurational entropy.", "heat_capacity_j_per_g_k": {"100 K": 0.144, "150 K": 0.199, "200 K": 0.241, "250 K": 0.271, "300 K": 0.293, "400 K": 0.32, "500 K": 0.335, "600 K": 0.344}, "vibrational_entropy_at_300_k_j_per_k_and_mole_of_atoms": 24.2, "zero_point_energy_mev_per_atom": 59.1}, "vibrations": {"method": "Our sums over the same harmonic r²SCAN+rVV10 modes and Allen–Feldman diffusivities of our DFT code, with the cells pooled. A participation ratio is 1 where all atoms share a mode's energy equally.", "known_error": "They weren't checked against measurements. In four cells of various glasses, VASP's wavenumbers agreed within about 5 cm⁻¹ (root mean square). So small a cell describes the lowest band poorly, and overstates a localised mode's participation ratio.", "columns": ["per cent of the modes", "their mean diffusivity in mm²/s", "per cent of the conductivity at 300 K", "their mean participation ratio at Γ", "per cent of the infrared intensity at Γ, by the Born charges of every cell"], "by_wavenumber_per_cm": {"0 to 50": [4.0, 0.566, 10.0, 0.17, 0.3], "50 to 100": [12.5, 0.379, 20.9, 0.23, 1.3], "100 to 150": [11.8, 0.305, 15.6, 0.29, 2.7], "150 to 200": [9.1, 0.219, 8.3, 0.33, 3.4], "200 to 250": [8.0, 0.2, 6.5, 0.31, 5.1], "250 to 300": [7.2, 0.217, 6.0, 0.3, 9.0], "300 to 350": [6.5, 0.259, 6.1, 0.3, 15.4], "350 to 400": [6.3, 0.27, 5.8, 0.28, 12.9], "400 to 450": [6.3, 0.257, 5.1, 0.26, 12.0], "450 to 500": [6.0, 0.25, 4.4, 0.24, 10.8], "500 to 550": [5.7, 0.24, 3.7, 0.23, 9.7], "550 to 600": [5.2, 0.254, 3.2, 0.22, 8.8], "600 to 650": [2.9, 0.278, 1.8, 0.21, 3.8], "650 to 700": [3.0, 0.239, 1.4, 0.22, 2.0], "700 to 750": [3.1, 0.151, 0.8, 0.15, 1.7], "750 to 800": [1.9, 0.081, 0.2, 0.08, 1.0], "800 to 850": [0.4, 0.023, 0.0, 0.04, 0.2]}}, "dielectric_response": {"method": "Perturbation theory in r²SCAN+rVV10 by our DFT code, on a shifted 2×2×2 mesh, with the ions' part from the harmonic modes at Γ. One soft mode can dominate that part in a cell, so these are medians over every cell.", "known_error": "These weren't themselves checked against measurements. In 356 oxide cells both constants were a median 2% above those of a method in VASP, whose static constant erred by about 25% against measured oxides. That one was 1.6 to 1.8 times too high for five of nine films with much La or Zr, and only 0.4 to 0.6 of the four highest measured constants, those of Nb₂O₅, SrTa₂O₆, LaLuO₃ and a bismuth borate.", "electronic_dielectric_constant": 3.81, "static_dielectric_constant": 17.0, "mean_born_charges_e": {"Ba": 2.78, "Hf": 4.54, "O": -2.39, "Zr": 4.63}}, "run_times": ["r²SCAN+rVV10 relaxation, perturbation theory with a field and Allen–Feldman sums in our DFT code, 6 runs (98 to 101 atoms): 909 to 1,103 s each on 16 vCPUs (AMD EPYC, Intel Xeon)."]}